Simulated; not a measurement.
{"subject": "A step of wet etching: the Ge–Si bond of Ge(SiH₃)₃–SiH₃, attacked in water by NH₂O⁻, with 3 further water molecules", "context": "The cluster is a free molecule that stands for one site of SiGe, with no lattice to hold it. The etchant is met in alkalis with hydroxylamine. Clusters and etchants are crossed systematically, so this needn't be a workable etch, and one step's rate isn't a film's etch rate.", "cluster_smiles": "[SiH3][Ge:1]([SiH3])([SiH3])[SiH3:2]", "etchant_smiles": "[O-:3]N", "numbered_atoms": "1 is the centre, 2 leaves it, and 3 or an atom like it attacks. Protons on N, O, S and halogens are free to move, so the names are of the starting forms.", "total_charge": -1, "method": {"search": "A learned potential (OrbMol-v2), with a correction for the solvent that we fitted to DFT, searched at random for the complexes, intermediates and saddles, with protons passing directly or by way of the other molecules. It kept only paths on which the named etchant breaks the named bond, though a water may bind the centre too, and which leave the cluster's other bonds whole. So an attack by another of the molecules, on another bond or on a capping group may be faster. Most of that search ran on a quicker network that we taught to copy the potential, which then refined the lowest. All structures are closed shells, so no path by way of radicals, or of the solid's own electrons and holes, was searched.", "structures_and_vibrations": "B3LYP-D4 in PySCF, in a C-PCM continuum of water with SMD's radii (but at least 2 Å for metals), then converged the lowest candidates, followed each saddle downhill to both its ends by relaxations in short steps, and gave the vibrations, by differences of its forces. Its basis is def2-SVP on H to F, and def2-TZVP on heavier atoms without the main groups' f functions, with diffuse functions on N, chalcogens and halogens. Every structure, vibration and energy here is from DFT or beyond. ", "energies": "Final energies are single points by PySCF, in the def2-TZVPD basis with density fitting, in SMD's continuum of water at 25 °C, with SMD18's radii for Br and I and at least 2 Å for each metal. Elements past Kr have def2's scalar-relativistic core potentials, and there is no other relativity, no spin–orbit coupling and no counterpoise correction. The second continuum is C-PCM, with 1.2 times the van der Waals radii (1.32 Å for H, and at least 2.4 Å for metals) and no surface tensions. The values in a vacuum are on the same structures. There most ions with two or more negative charges don't bind their last electrons, which only the basis holds in. CCSD(T) is a composite estimate of its basis limit in a vacuum, with ωB97M-V's solvation energy added: Hartree–Fock in quadruple zeta, MP2's correlation extrapolated from triple and quadruple zeta (both by PySCF), and Psi4's DLPNO-CCSD(T) less its local MP2 in triple zeta, with its normal cut-offs, but for a tight one on pairs and looser ones on triples. The bases are jun-cc-pV(n+d)Z for H, B to F and Al to Cl, cc-pwCVnZ for the d block, and aug-cc-pwCVnZ less its highest diffuse shell for the heavier p block, with core potentials from Cu on. The d block's outer cores and the heavier p block's d shells are correlated, and other cores are frozen. On 14 small reactions of ours, the local approximation was 0.014 eV (0.6% of their mean size) from canonical CCSD(T) on average, and at most 0.04 eV (3%), and bound every complex a little too weakly.", "charges_and_bond_orders": "Charges, Wiberg's bond orders (both in intrinsic atomic orbitals) and frontier levels are ωB97M-V's in SMD. Atoms are numbered by their lines in that point's own structure, and angles are in degrees.", "free_energies": "A free energy adds to each method's energy the zero-point and thermal terms of a rigid rotor and harmonic oscillator, with Grimme's free-rotor entropy for soft modes, at 1 mol/L. Each state is the lowest arrangement that was found for it, with no symmetry number or entropy of conformers, so values are for one bond. Changes of conformer and of hydrogen bonds, the moves of protons away from an intermediate's centre or within the reactants' and products' complexes, and a metal's uptake of water are all taken to be fast.", "barriers_and_rates": "The barrier is the largest rise in free energy along the path, from the separate reactants, their complex, or any intermediate that is reached before that rise's top. B3LYP-D4, with estimated thermal terms, judges which minima off the path are so reached. But where such a minimum seemed deep enough to raise the barrier, and its way in lay within about 30 kJ/mol of that top, ωB97M-V at 25 °C settles it for all methods. Every method's barrier is along the path that is lowest by ωB97M-V, which needn't be its own lowest. Rates are Eyring's, with no tunnelling or recrossing. The continuum is that of pure water at 25 °C at every temperature, which is a rough stand-in for a hot or concentrated bath, and its own entropy is counted in the energy. Bringing molecules together costs a gas's entropy here, so a barrier from the separate reactants probably grows too fast with temperature, by roughly 15 kJ/mol in 100 K, and these rates give no reliable activation energy."}, "known_errors": "These calculations missed their check against measurements, in every method. On 31 measured rates of molecules in water, ωB97M-V's barriers are 13 kJ/mol (17%) off on average, which is over a hundredfold in rate. It orders 49 of 53 clearly different pairs of molecules' rates rightly, but its differences are about as far off as the measured ones are large. Against 19 etch rates of Si, Ge and their compounds, each taken as one site's barrier, it's 27 kJ/mol (30%) off, and orders only 16 of 21 clear pairs rightly, so it doesn't predict selectivities. Its 22 activation energies are 30 kJ/mol (51%) too low on average. No molecule tested an oxidation, fluoride's attack on Si, or any bond of Si or Ge but Si–O, and nothing tested HfO₂, ZrO₂, a low-k film or any III–V compound but AlN. For bonds of Ge, ωB97M-V rightly makes SiGe slower than Si in TMAH, but with a barrier 40 kJ/mol (46%) too high. That of Ge in H₂O₂ is 57 (83%) too high, which wrongly makes it slower than Si there, though it really etches far faster. In our own tests, three new searches in place of the one, with an earlier and less thorough way of following them up, moved 102 barriers by 4 kJ/mol (6%) on average, 13 of them by over 10, and by at most 26. Converging and vibrating the structures again in a triple-zeta basis on every atom moved 21 smaller cases' barriers by 1.2 kJ/mol (1.4%) on average, and by at most 4. The forces leave out the grid's response. Adding it, on a finer grid, moved 34 structures' free energies by 0.3 kJ/mol on average (0.4% of a typical barrier), and by at most 3.", "separate_reactants": {"about": "The zero of every level is the cluster alone at 1 mol/L, and the etchant together with its waters at 1 mol/L, each in the continuum. The etchant's waters are arranged as in a further search, for forms with fewer hydrogen bonds, whose softer vibrations lower the free energy. ", "cluster": {"centre": "Ge2", "centre's_charge": -0.31, "centre's_neighbours": [{"atoms": "Ge2–Si5", "group": "SiH₃, which leaves", "length_ang": 2.39, "bond_order": 0.98, "charge": 0.46}, {"atoms": "Ge2–Si1", "group": "SiH₃", "length_ang": 2.391, "bond_order": 0.98, "charge": 0.46, "angle_from_the_leaving_atom": 109}, {"atoms": "Ge2–Si3", "group": "SiH₃", "length_ang": 2.39, "bond_order": 0.98, "charge": 0.46, "angle_from_the_leaving_atom": 110}, {"atoms": "Ge2–Si4", "group": "SiH₃", "length_ang": 2.39, "bond_order": 0.98, "charge": 0.46, "angle_from_the_leaving_atom": 110}], "highest_filled_eV": -9.599, "lowest_empty_eV": 0.896}, "etchant_with_its_waters": {"molecules": "H₂NO⁻ + 3 H₂O", "highest_filled_eV": -8.154, "imaginary_modes_counted_as_real_per_cm": ["20i"]}}, "mechanism": "direct: no adduct of the new group was found to lie on the path", "lowest_path_found": [{"point": "the reactants' complex", "molecules": "GeSi₄H₁₂ + H₂NO⁻ + 3 H₂O", "free_energy_at_25_C_kJ_per_mol": {"ωB97M-V": 34.6, "PBE0-D3(BJ)": 37.8, "r²SCAN-D4": 34.4, "LC-ωPBE-D3(BJ)": 38.5, "ωB97M-V in C-PCM": 41.3}, "energy_without_thermal_terms_by_ωB97M-V_kJ_per_mol": -35.6, "centre": "Ge2", "centre's_charge": -0.28, "centre's_neighbours": [{"atoms": "Ge2–Si5", "group": "SiH₃, which leaves", "length_ang": 2.382, "bond_order": 0.98, "charge": 0.48}, {"atoms": "Ge2–Si1", "group": "SiH₃", "length_ang": 2.389, "bond_order": 0.99, "charge": 0.45, "angle_from_the_leaving_atom": 110}, {"atoms": "Ge2–Si3", "group": "SiH₃", "length_ang": 2.385, "bond_order": 0.98, "charge": 0.47, "angle_from_the_leaving_atom": 110}, {"atoms": "Ge2–Si4", "group": "SiH₃", "length_ang": 2.395, "bond_order": 0.98, "charge": 0.43, "angle_from_the_leaving_atom": 109}]}, {"point": "held point 1", "what": "No lower saddle was found for this part, in which Ge2–O6 forms and Ge2–Si5 breaks. In its place this is the structure relaxed with Ge2–Si5 held apart, from which DFT falls to the bonded side when it's let go.", "force_left_on_that_bond_eV_per_ang": 0.12, "free_energy_at_25_C_kJ_per_mol": {"ωB97M-V": 145.3, "PBE0-D3(BJ)": 158.3, "r²SCAN-D4": 157.2, "LC-ωPBE-D3(BJ)": 169.7, "ωB97M-V in C-PCM": 142.6}, "energy_without_thermal_terms_by_ωB97M-V_kJ_per_mol": 85.4, "centre": "Ge2", "centre's_charge": 0.3, "centre's_neighbours": [{"atoms": "Ge2–Si5", "group": "SiH₃, which leaves", "length_ang": 4.706, "bond_order": 0, "charge": -0.4}, {"atoms": "Ge2–Si1", "group": "SiH₃", "length_ang": 2.407, "bond_order": 0.96, "charge": 0.42, "angle_from_the_leaving_atom": 79}, {"atoms": "Ge2–Si3", "group": "SiH₃", "length_ang": 2.398, "bond_order": 0.97, "charge": 0.45, "angle_from_the_leaving_atom": 89}, {"atoms": "Ge2–Si4", "group": "SiH₃", "length_ang": 2.407, "bond_order": 0.96, "charge": 0.41, "angle_from_the_leaving_atom": 60}, {"atoms": "Ge2–O6", "group": "O(N)", "length_ang": 1.868, "bond_order": 0.69, "charge": -0.62, "hydrogen_bonds_accepted": 0, "angle_from_the_leaving_atom": 166}], "other_imaginary_modes_counted_as_real_per_cm": ["26i"]}, {"point": "intermediate 1", "what": "an intermediate with the bond broken and a new group on the centre", "molecules": "GeSi₃H₁₁NO + SiH₃⁻ + 3 H₂O", "free_energy_at_25_C_kJ_per_mol": {"ωB97M-V": 124.2, "PBE0-D3(BJ)": 133.5, "r²SCAN-D4": 135.7, "LC-ωPBE-D3(BJ)": 143.3, "ωB97M-V in C-PCM": 123.7}, "energy_without_thermal_terms_by_ωB97M-V_kJ_per_mol": 59.0, "centre": "Ge2", "centre's_charge": 0.28, "centre's_neighbours": [{"atoms": "Ge2–Si5", "group": "SiH₃, which leaves", "length_ang": 3.865, "bond_order": 0.03, "charge": -0.26}, {"atoms": "Ge2–Si1", "group": "SiH₃", "length_ang": 2.4, "bond_order": 0.96, "charge": 0.42, "angle_from_the_leaving_atom": 74}, {"atoms": "Ge2–Si3", "group": "SiH₃", "length_ang": 2.398, "bond_order": 0.97, "charge": 0.44, "angle_from_the_leaving_atom": 83}, {"atoms": "Ge2–Si4", "group": "SiH₃", "length_ang": 2.402, "bond_order": 0.96, "charge": 0.42, "angle_from_the_leaving_atom": 75}, {"atoms": "Ge2–O6", "group": "O(N)", "length_ang": 1.888, "bond_order": 0.65, "charge": -0.63, "hydrogen_bonds_accepted": 0, "angle_from_the_leaving_atom": 177}]}, {"point": "saddle 1", "what": "Between the two ends of its descents, Ge2–O8 forms and H25 moves from O8 to Si5.", "unstable_mode_per_cm": "1178i", "that_mode_mostly_changes": ["O8–H25", "Si5–H25"], "free_energy_at_25_C_kJ_per_mol": {"ωB97M-V": 142.4, "PBE0-D3(BJ)": 150.5, "r²SCAN-D4": 140.3, "LC-ωPBE-D3(BJ)": 156.6, "ωB97M-V in C-PCM": 143.0}, "energy_without_thermal_terms_by_ωB97M-V_kJ_per_mol": 94.1, "centre": "Ge2", "centre's_charge": 0.31, "centre's_neighbours": [{"atoms": "Ge2–Si5", "group": "SiH₃, which leaves", "length_ang": 4.643, "bond_order": 0, "charge": 0.02}, {"atoms": "Ge2–Si1", "group": "SiH₃", "length_ang": 2.393, "bond_order": 0.96, "charge": 0.42, "angle_from_the_leaving_atom": 64}, {"atoms": "Ge2–Si3", "group": "SiH₃", "length_ang": 2.389, "bond_order": 0.97, "charge": 0.44, "angle_from_the_leaving_atom": 118}, {"atoms": "Ge2–Si4", "group": "SiH₃", "length_ang": 2.394, "bond_order": 0.96, "charge": 0.43, "angle_from_the_leaving_atom": 66}, {"atoms": "Ge2–O6", "group": "O(N)", "length_ang": 1.922, "bond_order": 0.58, "charge": -0.65, "hydrogen_bonds_accepted": 0, "angle_from_the_leaving_atom": 145}, {"atoms": "Ge2–O8", "group": "OH₂", "length_ang": 2.563, "bond_order": 0.15, "charge": -0.82, "hydrogen_bonds_accepted": 1, "angle_from_the_leaving_atom": 39}], "other_changing_bonds": [{"atoms": "Si5–H25", "length_ang": 1.819, "bond_order": 0.59}, {"atoms": "O8–H25", "length_ang": 1.275, "bond_order": 0.37}]}, {"point": "the products' complex", "molecules": "GeSi₃H₁₂NO₂⁻ + SiH₄ + 2 H₂O", "free_energy_at_25_C_kJ_per_mol": {"ωB97M-V": 56.6, "PBE0-D3(BJ)": 82.0, "r²SCAN-D4": 66.5, "LC-ωPBE-D3(BJ)": 74.5, "ωB97M-V in C-PCM": 62.4}, "energy_without_thermal_terms_by_ωB97M-V_kJ_per_mol": -10.8, "centre": "Ge2", "centre's_charge": 0.35, "centre's_neighbours": [{"atoms": "Ge2–Si5", "group": "SiH₄, which leaves", "length_ang": 4.269, "bond_order": 0, "charge": 0.58}, {"atoms": "Ge2–Si1", "group": "SiH₃", "length_ang": 2.393, "bond_order": 0.95, "charge": 0.4}, {"atoms": "Ge2–Si3", "group": "SiH₃", "length_ang": 2.395, "bond_order": 0.95, "charge": 0.4}, {"atoms": "Ge2–Si4", "group": "SiH₃", "length_ang": 2.392, "bond_order": 0.95, "charge": 0.42}, {"atoms": "Ge2–O6", "group": "O(N)", "length_ang": 2.122, "bond_order": 0.37, "charge": -0.61, "hydrogen_bonds_accepted": 1}, {"atoms": "Ge2–O9", "group": "OH", "length_ang": 2.04, "bond_order": 0.45, "charge": -0.99, "hydrogen_bonds_accepted": 0}]}], "barrier": {"at_25_C_kJ_per_mol": {"ωB97M-V": 145.3, "PBE0-D3(BJ)": 158.3, "r²SCAN-D4": 157.2, "LC-ωPBE-D3(BJ)": 169.7, "ωB97M-V in C-PCM": 143.0}, "range_over_the_methods_kJ_per_mol": 26.7, "that_range_as_percent_of_ωB97M-V's_barrier": 18, "by_ωB97M-V_it_runs": "from the separate reactants to held point 1", "its_parts_by_ωB97M-V_kJ_per_mol": {"energy_in_a_vacuum": 59.2, "the_continuum": 26.3, "zero_point_energy": 5.7, "thermal_enthalpy": 1.3, "minus_T_times_entropy": 52.9}, "the_same_rise_by_the_structures'_B3LYP-D4_kJ_per_mol": 160.1}, "rates": [{"celsius": 25, "barrier_by_ωB97M-V_kJ_per_mol": 145.3, "log10_of_the_rate_per_second_with_1_mol_per_L_of_etchant": {"ωB97M-V": -12.7, "PBE0-D3(BJ)": -14.9, "r²SCAN-D4": -14.7, "LC-ωPBE-D3(BJ)": -16.9, "ωB97M-V in C-PCM": -12.3}, "log10_of_the_dilute_rate_constant_from_the_separate_reactants_by_ωB97M-V_L_per_mol_s": -12.7}, {"celsius": 80, "barrier_by_ωB97M-V_kJ_per_mol": 154.9, "log10_of_the_rate_per_second_with_1_mol_per_L_of_etchant": {"ωB97M-V": -10.0, "PBE0-D3(BJ)": -12.0, "r²SCAN-D4": -11.8, "LC-ωPBE-D3(BJ)": -13.7, "ωB97M-V in C-PCM": -9.7}}], "another_path": {"mechanism": "direct: no adduct of the new group was found to lie on the path", "points": ["the reactants' complex", {"point": "saddle 2", "what": "Between the two ends of its descents, Ge2–O6 forms, Ge2–Si5 breaks and H27 moves from O9 to Si5.", "unstable_mode_per_cm": "1519i", "that_mode_mostly_changes": ["O9–H27", "Si5–H27"], "free_energy_at_25_C_kJ_per_mol": {"ωB97M-V": 154.1, "PBE0-D3(BJ)": 162.3, "r²SCAN-D4": 153.0, "LC-ωPBE-D3(BJ)": 166.0, "ωB97M-V in C-PCM": 162.0}, "energy_without_thermal_terms_by_ωB97M-V_kJ_per_mol": 102.8, "centre": "Ge2", "centre's_charge": 0.28, "centre's_neighbours": [{"atoms": "Ge2–Si5", "group": "SiH₄, which leaves", "length_ang": 3.782, "bond_order": 0, "charge": 0.1}, {"atoms": "Ge2–Si1", "group": "SiH₃", "length_ang": 2.4, "bond_order": 0.96, "charge": 0.45, "angle_from_the_leaving_atom": 75}, {"atoms": "Ge2–Si3", "group": "SiH₃", "length_ang": 2.41, "bond_order": 0.97, "charge": 0.43, "angle_from_the_leaving_atom": 97}, {"atoms": "Ge2–Si4", "group": "SiH₃", "length_ang": 2.402, "bond_order": 0.96, "charge": 0.43, "angle_from_the_leaving_atom": 69}, {"atoms": "Ge2–O6", "group": "O(N)", "length_ang": 1.889, "bond_order": 0.65, "charge": -0.58, "hydrogen_bonds_accepted": 1, "angle_from_the_leaving_atom": 163}], "other_changing_bonds": [{"atoms": "Si5–H27", "length_ang": 1.759, "bond_order": 0.66}, {"atoms": "O9–H27", "length_ang": 1.369, "bond_order": 0.3}]}, "the products' complex"], "barrier_at_25_C_kJ_per_mol": {"ωB97M-V": 154.1, "PBE0-D3(BJ)": 162.3, "r²SCAN-D4": 153.0, "LC-ωPBE-D3(BJ)": 166.0, "ωB97M-V in C-PCM": 162.0}}, "net_reaction": {"about": "That bond's reaction with the neutral reagent, between separate molecules in the continuum with no explicit water, each at 1 mol/L but for water, which is pure. Against eight measured equilibria, ωB97M-V's net reactions are 28 kJ/mol (109%) too favourable for the four in which HF replaces a borate's OH, and 6 (47%) off on average for the rest.", "smiles": "NO + [SiH3][Ge]([SiH3])([SiH3])[SiH3] >> N[O][Ge]([SiH3])([SiH3])[SiH3] + [SiH4]", "free_energy_at_25_C_kJ_per_mol": {"ωB97M-V": 20.2, "PBE0-D3(BJ)": 37.7, "r²SCAN-D4": 23.2, "LC-ωPBE-D3(BJ)": 33.3, "CCSD(T)": 27.2, "ωB97M-V in C-PCM": 20.8}, "energy_without_thermal_terms_by_ωB97M-V_kJ_per_mol": 28.5}, "other_saddles_or_held_points": {"about": "These are the structures' own B3LYP-D4 energies, with no thermal terms, above the reactants' complex. None is on the paths above.", "list": [{"between": ["intermediate 1", "a side reaction's product"], "is_a_saddle": false, "energy_kJ_per_mol": 104.7, "changing_bonds_ang": ["Ge–Si 3.91"]}, {"between": ["the products' complex", "a side reaction's product"], "is_a_saddle": true, "energy_kJ_per_mol": 130.9, "changing_bonds_ang": ["Si–H 1.76", "O–H 1.35"]}]}, "starts_in_the_search": 8871, "doubts": ["Some of these results are doubtful; see the notes after them."], "series": ["Ge–SiH₃, with H or SiH₃ on the centre, in which what changes is the number of SiH₃ groups on the centre", "Ge–SiH₃, with OH or SiH₃ on the centre, in which what changes is the number of SiH₃ groups on the centre", "Ge–SiH₃, with F or SiH₃ on the centre, in which what changes is the number of SiH₃ groups on the centre", "Ge–SiH₃, with SiH₃ or OSiH₃ on the centre, in which what changes is the number of OSiH₃ groups on the centre", "Ge(SiH₃)₃–SiH₃ with each etchant"], "structures_ang": {"the separate cluster": ["Si 1.268 1.819 0.888", "Ge 0.002 -0.004 -0.002", "Si 0.537 -2.006 1.189", "Si -2.330 0.462 0.237", "Si 0.527 -0.278 -2.317", "H 2.724 1.554 0.752", "H 0.945 3.075 0.163", "H 0.954 2.010 2.329", "H 1.985 -2.316 1.057", "H 0.217 -1.847 2.632", "H -0.244 -3.152 0.654", "H -2.687 1.705 -0.496", "H -3.142 -0.658 -0.306", "H -2.676 0.644 1.672", "H -0.240 -1.415 -2.892", "H 1.978 -0.551 -2.487", "H 0.184 0.956 -3.072"], "the reactants' complex": ["Si 0.816 -2.303 -1.009", "Ge -0.626 -0.464 -1.509", "Si 0.571 1.598 -1.511", "Si -1.513 -0.838 -3.702", "Si -2.411 -0.367 0.065", "O 0.157 0.326 1.446", "N -0.113 1.579 2.076", "O 2.691 -0.061 1.373", "O 2.374 2.665 2.298", "O -0.293 -1.476 3.230", "H 0.360 -3.515 -1.744", "H 2.212 -2.014 -1.432", "H 0.816 -2.620 0.441", "H 0.641 2.137 -2.900", "H 1.968 1.436 -1.039", "H -0.114 2.621 -0.682", "H -0.429 -0.940 -4.718", "H -2.303 -2.099 -3.754", "H -2.411 0.277 -4.111", "H -3.699 -0.617 -0.651", "H -2.543 0.972 0.689", "H -2.311 -1.420 1.106", "H -0.807 2.063 1.496", "H -0.606 1.382 2.956", "H 1.671 0.107 1.367", "H 2.966 0.012 0.448", "H 1.405 2.380 2.256", "H 2.816 1.842 2.010", "H -0.142 -0.781 2.493", "H -1.143 -1.884 3.013"], "held point 1": ["Si -1.719 0.922 -1.972", "Ge -1.306 0.083 0.246", "Si -3.072 0.590 1.787", "Si 0.868 0.543 1.172", "Si 0.229 4.514 0.646", "O -1.488 -1.774 0.151", "N -0.593 -2.387 -0.789", "O 1.325 -1.077 -2.282", "O 3.288 -2.061 -0.662", "O 1.673 -3.592 0.989", "H -0.526 1.585 -2.548", "H -2.838 1.899 -1.929", "H -2.118 -0.219 -2.837", "H -3.083 2.054 2.035", "H -4.384 0.181 1.223", "H -2.854 -0.120 3.074", "H 0.755 1.579 2.228", "H 1.368 -0.711 1.797", "H 1.835 0.987 0.141", "H 0.283 6.031 0.410", "H 1.740 4.341 0.844", "H -0.103 4.611 2.141", "H 0.018 -2.997 -0.229", "H -1.182 -3.002 -1.358", "H 1.301 -1.442 -3.179", "H 0.562 -1.511 -1.799", "H 2.633 -1.662 -1.291", "H 3.677 -1.306 -0.195", "H 2.271 -3.029 0.441", "H 1.441 -3.031 1.745"], "intermediate 1": ["Si -1.085 0.960 -1.429", "Ge -1.269 -0.279 0.618", "Si -2.583 0.837 2.284", "Si 0.700 -1.327 1.510", "Si 1.207 2.605 1.319", "O -2.440 -1.694 0.186", "N -1.887 -2.584 -0.795", "O 0.752 -2.762 -1.846", "O 3.499 1.034 -0.552", "O 2.224 -0.464 -2.468", "H 0.206 1.677 -1.538", "H -2.192 1.952 -1.485", "H -1.230 0.039 -2.586", "H -3.866 0.110 2.489", "H -1.859 0.879 3.580", "H -2.895 2.224 1.857", "H 1.903 -1.099 0.678", "H 0.953 -0.801 2.876", "H 0.452 -2.791 1.611", "H 0.019 1.638 1.444", "H 0.396 3.737 0.690", "H 1.130 3.114 2.759", "H -2.008 -3.524 -0.404", "H -2.522 -2.537 -1.599", "H -0.137 -2.570 -1.459", "H 1.186 -1.896 -2.004", "H 2.873 1.542 0.048", "H 4.056 1.719 -0.953", "H 2.647 0.104 -1.776", "H 1.768 0.157 -3.056"], "saddle 1": ["Si 1.812 -0.633 1.268", "Ge -0.402 -1.001 0.440", "Si -2.122 -1.024 2.098", "Si -1.077 -0.124 -1.683", "Si 1.531 3.089 -0.605", "O -0.364 -2.889 0.082", "N 0.638 -3.236 -0.880", "O -0.586 1.495 0.993", "O 2.180 -1.542 -2.521", "O -2.970 2.672 0.666", "H 2.650 0.128 0.307", "H 2.479 -1.940 1.527", "H 1.761 0.120 2.548", "H -1.651 -0.366 3.345", "H -3.324 -0.302 1.607", "H -2.531 -2.415 2.440", "H -2.390 0.557 -1.537", "H -0.106 0.848 -2.241", "H -1.248 -1.236 -2.655", "H 1.043 4.219 -1.488", "H 2.344 2.279 -1.588", "H 2.625 3.787 0.177", "H 0.162 -3.813 -1.581", "H 1.285 -3.870 -0.400", "H 0.283 2.168 0.347", "H -0.331 1.646 1.917", "H 2.377 -0.712 -2.063", "H 1.626 -2.069 -1.882", "H -2.087 2.217 0.786", "H -3.605 1.946 0.577"], "the products' complex": ["Si -2.022 1.463 -1.349", "Ge -0.244 1.425 0.253", "Si 1.943 2.261 -0.251", "Si -0.675 0.665 2.479", "Si -2.015 -2.456 0.118", "O 0.354 -0.548 -0.248", "N 0.703 -0.825 -1.595", "O 2.101 -3.155 -1.167", "O -0.821 3.268 0.910", "O 2.288 -1.506 1.251", "H -1.928 2.692 -2.186", "H -2.082 0.296 -2.270", "H -3.317 1.524 -0.618", "H 1.875 3.558 -0.980", "H 2.664 2.510 1.029", "H 2.784 1.333 -1.058", "H -0.411 -0.777 2.707", "H 0.162 1.435 3.441", "H -2.099 0.925 2.831", "H -2.463 -1.123 0.580", "H -1.649 -2.430 -1.315", "H -3.169 -3.388 0.267", "H -0.158 -0.805 -2.153", "H 1.287 -0.057 -1.949", "H 2.369 -2.888 -0.268", "H 1.574 -2.353 -1.459", "H -0.728 3.931 0.210", "H 3.036 -0.900 1.148", "H -0.909 -2.973 0.952", "H 1.549 -1.104 0.691"], "saddle 2": ["Si -0.610 1.251 -1.868", "Ge -0.692 -0.044 0.151", "Si -2.541 0.674 1.520", "Si 1.151 -0.746 1.522", "Si 1.603 2.864 0.912", "O -1.365 -1.689 -0.487", "N -0.363 -2.394 -1.240", "O -2.384 -3.196 1.549", "O 2.846 1.102 -1.350", "O 2.272 -1.421 -2.106", "H 0.185 0.592 -2.927", "H -0.123 2.631 -1.637", "H -2.026 1.326 -2.324", "H -3.775 -0.028 1.084", "H -2.289 0.368 2.952", "H -2.742 2.137 1.369", "H 2.452 -0.841 0.827", "H 1.273 0.168 2.685", "H 0.770 -2.094 2.024", "H 1.445 4.290 0.446", "H 2.334 3.016 2.223", "H 0.200 2.529 1.367", "H -0.213 -3.276 -0.738", "H -0.823 -2.651 -2.119", "H -2.042 -2.667 0.788", "H -3.335 -3.273 1.383", "H 2.301 1.820 -0.318", "H 2.681 1.692 -2.101", "H 1.378 -1.662 -1.776", "H 2.432 -0.477 -1.811"]}, "notes_on_the_results": {"doubts": ["The highest point of the climb is held point 1, and no saddle, so the barrier is only a rough one."]}, "run_times": ["search by a learned potential (OrbMol-v2) plus a model of solvation (30 atoms): 977 s on 32 vCPUs (AMD EPYC).", "convergence of saddles, with the descents to their ends, by B3LYP-D4 in C-PCM water, in PySCF, 5 runs (30 atoms): 1,128 to 3,923 s each on 16 vCPUs (AMD EPYC, Intel Xeon).", "relaxation of the lowest candidates by B3LYP-D4 in C-PCM water, in PySCF, 3 runs (30 atoms): 504 to 1,112 s each on 16 vCPUs (AMD EPYC).", "vibrations by B3LYP-D4 in C-PCM water, in PySCF, 6 runs (30 atoms): 710 to 1,076 s each on 32 vCPUs (AMD EPYC, Intel Xeon).", "def2-TZVPD single points in PySCF, in four functionals in SMD water, and in ωB97M-V also in C-PCM and a vacuum, 8 runs (30 atoms): 468 to 1,023 s each on 8 vCPUs (AMD EPYC, Intel Xeon).", "search by a learned potential (OrbMol-v2) plus a model of solvation, 3 runs (13 to 17 atoms): 121 to 217 s each on 16 vCPUs (AMD EPYC, Intel Xeon).", "relaxation of the lowest candidates by B3LYP-D4 in C-PCM water, in PySCF, 2 runs (17 atoms): 152 to 260 s each on 8 vCPUs (AMD EPYC).", "vibrations by B3LYP-D4 in C-PCM water, in PySCF, 2 runs (17 atoms): 163 to 336 s each on 16 vCPUs (AMD EPYC).", "relaxation of the lowest candidates by B3LYP-D4 in C-PCM water, in PySCF, 3 runs (5 to 13 atoms): 15 to 147 s each on 4 vCPUs (AMD EPYC).", "vibrations by B3LYP-D4 in C-PCM water, in PySCF, 3 runs (5 to 13 atoms): 13 to 181 s each on 4 vCPUs (AMD EPYC).", "search by a learned potential (OrbMol-v2) plus a model of solvation, 2 runs (5 atoms): 16 to 72 s each on 4 vCPUs (AMD EPYC).", "def2-TZVPD single points in PySCF, in four functionals in SMD water, and in ωB97M-V also in C-PCM and a vacuum, 5 runs (5 to 17 atoms): 28 to 303 s each on 4 vCPUs (AMD EPYC, Intel Xeon)."]}